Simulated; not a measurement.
{"material": "amorphous Be₂Ga₂O₅ on InP", "family": "amorphous insulators on silicon, germanium and other cubic channels", "design": {"channel": "InP", "host": "Be", "guest": "Ga", "share": 0.5, "nitrogen": 0}, "what": "one cell of amorphous Be₂Ga₂O₅", "formula": "Be30Ga30O75", "method": "Quenched from the melt with the learned potential PET-MAD, which also gave the vibrations, and relaxed with its cell in r²SCAN (our DFT code). The gap with vibrations is from one snapshot, so its difference from the gap at rest is noisy. A gap is at Γ. It passes over one filled level for every 20 anions, and up to as many empty ones that are spread over fewer than ten atoms. The optical permittivity is from r²SCAN in VASP.", "check_against_measurements": {"summary": "This method failed its check, against internal photoemission from one group on 12 channels and photoemission from seven groups on silicon. Between channels, a change in the insulator's conduction edge over the channel's valence edge was 0.68 eV off (root mean square), where 0.5 was allowed and predicting no change gives 0.70. A change of insulator was 0.69 eV off for electrons, against 0.64, and 0.87 for holes, against 0.92. Without silica, both were about twice as far off as predicting no change. Against internal photoemission, the conduction edges of insulators other than silica lay 0.5 eV too low on silicon, on average, and 0.5 eV too high on germanium. Barriers for holes were 0.7 eV too high on average, and Al₂O₃'s and HfO₂'s on silicon 0.9 to 2.3 eV too high. Nine of the alloy channels weren't compared, SiGe among them. The channel's gap, which the barrier for electrons subtracts, is unchecked, as are the density, the permittivity and the bonds.", "properties": {}}, "caveats": ["By our own rule, a cell is partly crystallised if its cations' strongest Bragg peak is over half a perfect crystal's. Glassy ones have 0.15 to 0.4 of it, and some lie between.", "The hybrid's gaps of these glasses can miss those of real films by about 2 eV either way. Silica's is 9.9 eV against a measured 8.9 (Afanas'ev and Stesmans, 2000)."], "quench_ps": 14.7, "partly_crystallised": false, "density_g_cm3": 3.806, "optical_permittivity_zz": 2.939, "gap_ev": {"r2scan": 3.437, "hse06": 4.608, "dielectric_dependent_pbe0": 6.268, "dielectric_dependent_pbe0_with_vibrations": 6.054}, "cations": {"Be": {"anions_around": 3.533, "median_bond_angstrom": 1.581}, "Ga": {"anions_around": 4.2, "median_bond_angstrom": 1.864}}, "largest_force_left_ev_angstrom": 0.043, "structure_from_learned_potential": {"lattice_angstrom": [[11.608, 0.0, 0.0], [0.0, 11.608, 0.0], [0.0, 0.0, 11.608]], "sites_fractional": [["Be", 0.2812, 0.1796, 0.6313], ["O", 0.7117, 0.6684, 0.3324], ["O", 0.6107, 0.2996, 0.1567], ["Be", 0.481, 0.5411, 0.8709], ["O", 0.7346, 0.3617, 0.7226], ["O", 0.9524, 0.7686, 0.4447], ["O", 0.1792, 0.2451, 0.5685], ["O", 0.9245, 0.366, 0.2943], ["Be", 0.366, 0.0102, 0.7745], ["Be", 0.3737, 0.3651, 0.0377], ["O", 0.9908, 0.6972, 0.7602], ["O", 0.853, 0.9753, 0.9188], ["O", 0.0645, 0.9319, 0.8116], ["O", 0.8424, 0.512, 0.8675], ["Be", 0.7157, 0.5797, 0.8884], ["O", 0.2706, 0.2995, 0.9896], ["O", 0.1997, 0.7147, 0.9124], ["Be", 0.2794, 0.6495, 0.3785], ["Ga", 0.9216, 0.044, 0.0645], ["O", 0.4308, 0.0128, 0.1266], ["O", 0.3923, 0.1569, 0.5372], ["O", 0.657, 0.0092, 0.1992], ["Be", 0.8327, 0.2826, 0.9811], ["Be", 0.3999, 0.3726, 0.7458], ["Ga", 0.0011, 0.3113, 0.1695], ["Be", 0.857, 0.4067, 0.7765], ["Be", 0.3381, 0.0646, 0.2031], ["Be", 0.9828, 0.6384, 0.2043], ["O", 0.4004, 0.6508, 0.4367], ["Ga", 0.7991, 0.8124, 0.9712], ["Be", 0.3057, 0.5515, 0.6987], ["O", 0.3835, 0.8846, 0.5325], ["Be", 0.0863, 0.2584, 0.4792], ["O", 0.1028, 0.1593, 0.8471], ["Ga", 0.8778, 0.2512, 0.3869], ["O", 0.4696, 0.4538, 0.0054], ["Ga", 0.839, 0.7371, 0.7216], ["O", 0.1701, 0.5117, 0.7158], ["O", 0.3458, 0.0126, 0.3249], ["Be", 0.7366, 0.907, 0.1648], ["Ga", 0.729, 0.2656, 0.595], ["O", 0.4826, 0.8345, 0.3075], ["Ga", 0.108, 0.052, 0.2022], ["Be", 0.9327, 0.9693, 0.7936], ["Ga", 0.4765, 0.0178, 0.5462], ["Ga", 0.1914, 0.4933, 0.2172], ["Ga", 0.3396, 0.8685, 0.3781], ["O", 0.873, 0.6034, 0.1394], ["O", 0.9113, 0.3633, 0.0535], ["O", 0.0636, 0.3956, 0.4776], ["O", 0.5886, 0.0158, 0.4323], ["Ga", 0.4288, 0.598, 0.0865], ["Be", 0.7358, 0.2742, 0.8269], ["O", 0.522, 0.3233, 0.7361], ["O", 0.7764, 0.6626, 0.5995], ["O", 0.6756, 0.1541, 0.8072], ["O", 0.269, 0.5244, 0.3465], ["Ga", 0.0632, 0.7887, 0.8735], ["O", 0.7208, 0.1095, 0.5786], ["O", 0.6078, 0.528, 0.8251], ["O", 0.0618, 0.5431, 0.9496], ["Be", 0.986, 0.848, 0.1102], ["Ga", 0.061, 0.8098, 0.3455], ["O", 0.9404, 0.0888, 0.7199], ["O", 0.2183, 0.7667, 0.3676], ["O", 0.6884, 0.5522, 0.034], ["O", 0.0509, 0.5466, 0.2694], ["Ga", 0.5495, 0.6984, 0.3575], ["O", 0.7546, 0.1675, 0.3386], ["Ga", 0.5197, 0.1698, 0.7711], ["Be", 0.9779, 0.1882, 0.801], ["Ga", 0.4576, 0.9903, 0.9757], ["O", 0.4441, 0.6629, 0.9413], ["Ga", 0.7156, 0.0614, 0.9251], ["Ga", 0.1809, 0.4054, 0.595], ["O", 0.7499, 0.7178, 0.8554], ["O", 0.7073, 0.322, 0.9466], ["Be", 0.3622, 0.4948, 0.4447], ["O", 0.952, 0.4429, 0.6886], ["O", 0.7062, 0.7914, 0.1012], ["O", 0.4866, 0.0281, 0.7035], ["O", 0.9556, 0.7813, 0.9906], ["O", 0.8626, 0.3113, 0.5306], ["O", 0.3168, 0.4846, 0.5716], ["O", 0.4062, 0.1214, 0.8833], ["O", 0.0327, 0.7594, 0.1997], ["Ga", 0.6962, 0.1657, 0.1911], ["O", 0.7908, 0.1506, 0.049], ["Be", 0.72, 0.0695, 0.4406], ["Be", 0.6477, 0.6254, 0.587], ["Be", 0.9878, 0.4684, 0.3664], ["Ga", 0.4723, 0.2456, 0.4342], ["O", 0.2534, 0.0616, 0.7178], ["Be", 0.178, 0.6024, 0.9858], ["O", 0.9869, 0.1535, 0.1675], ["O", 0.5788, 0.7241, 0.529], ["O", 0.072, 0.9703, 0.336], ["Be", 0.4876, 0.2758, 0.2066], ["Ga", 0.8385, 0.6642, 0.4481], ["O", 0.8513, 0.8941, 0.7074], ["Be", 0.9345, 0.4295, 0.5509], ["O", 0.1526, 0.3468, 0.1782], ["O", 0.8998, 0.522, 0.4538], ["O", 0.8611, 0.0055, 0.4539], ["Be", 0.1346, 0.0422, 0.7796], ["O", 0.8821, 0.2692, 0.8485], ["O", 0.0646, 0.9609, 0.0784], ["O", 0.383, 0.4926, 0.7932], ["Be", 0.2526, 0.2655, 0.1293], ["Ga", 0.254, 0.2123, 0.8632], ["O", 0.6097, 0.2976, 0.5018], ["O", 0.3761, 0.3251, 0.1636], ["Be", 0.6137, 0.4382, 0.7236], ["O", 0.5326, 0.6196, 0.2045], ["O", 0.0146, 0.1697, 0.4133], ["Ga", 0.5184, 0.9966, 0.2816], ["O", 0.3079, 0.2785, 0.7312], ["O", 0.2348, 0.1346, 0.1671], ["Ga", 0.6219, 0.4094, 0.0372], ["Ga", 0.9108, 0.5171, 0.0109], ["Ga", 0.3459, 0.7505, 0.8534], ["Be", 0.9799, 0.041, 0.405], ["Ga", 0.7093, 0.6435, 0.1658], ["O", 0.4589, 0.4068, 0.4175], ["Ga", 0.4284, 0.7356, 0.5752], ["O", 0.3466, 0.6931, 0.7016], ["Be", 0.5596, 0.4198, 0.5063], ["O", 0.4951, 0.1765, 0.2933], ["O", 0.3673, 0.9057, 0.8684], ["O", 0.5989, 0.5038, 0.5979], ["O", 0.6082, 0.9577, 0.9529], ["O", 0.2631, 0.57, 0.0913], ["Ga", 0.0322, 0.5444, 0.7825], ["O", 0.866, 0.924, 0.1524], ["Ga", 0.8474, 0.0191, 0.6099]]}, "structure_after_r2scan": {"lattice_angstrom": [[11.532, -0.025, 0.147], [-0.025, 11.663, -0.024], [0.147, -0.024, 11.556]], "sites_fractional": [["Be", 0.2799, 0.1811, 0.6321], ["O", 0.7104, 0.667, 0.3334], ["O", 0.6139, 0.3071, 0.1607], ["Be", 0.482, 0.5421, 0.8696], ["O", 0.7364, 0.3616, 0.7222], ["O", 0.9506, 0.765, 0.4416], ["O", 0.1758, 0.2462, 0.5731], ["O", 0.9246, 0.364, 0.2938], ["Be", 0.366, 0.0105, 0.7749], ["Be", 0.3752, 0.3661, 0.0388], ["O", 0.9922, 0.6976, 0.7584], ["O", 0.8525, 0.9766, 0.9194], ["O", 0.0644, 0.931, 0.8093], ["O", 0.8481, 0.5124, 0.8647], ["Be", 0.7181, 0.5811, 0.8862], ["O", 0.2725, 0.3001, 0.9911], ["O", 0.1977, 0.7169, 0.916], ["Be", 0.2794, 0.6493, 0.378], ["Ga", 0.9203, 0.0443, 0.0639], ["O", 0.43, 0.0082, 0.1261], ["O", 0.3917, 0.1573, 0.5366], ["O", 0.6573, 0.0112, 0.1965], ["Be", 0.8304, 0.2823, 0.9817], ["Be", 0.4003, 0.3716, 0.7468], ["Ga", 0.0005, 0.3107, 0.1656], ["Be", 0.8595, 0.404, 0.7743], ["Be", 0.3378, 0.0628, 0.204], ["Be", 0.9834, 0.639, 0.2034], ["O", 0.399, 0.6513, 0.4374], ["Ga", 0.7946, 0.8148, 0.9689], ["Be", 0.3049, 0.5499, 0.7005], ["O", 0.3804, 0.8846, 0.5334], ["Be", 0.0878, 0.2579, 0.4791], ["O", 0.1013, 0.1577, 0.8502], ["Ga", 0.8815, 0.247, 0.3862], ["O", 0.4705, 0.4562, 0.006], ["Ga", 0.8411, 0.7384, 0.7189], ["O", 0.1693, 0.5105, 0.7216], ["O", 0.3475, 0.0136, 0.3272], ["Be", 0.7375, 0.9082, 0.1679], ["Ga", 0.7279, 0.265, 0.5945], ["O", 0.4822, 0.8339, 0.308], ["Ga", 0.1069, 0.0513, 0.1984], ["Be", 0.9331, 0.969, 0.7927], ["Ga", 0.4741, 0.0178, 0.5454], ["Ga", 0.1912, 0.4926, 0.218], ["Ga", 0.3369, 0.8694, 0.379], ["O", 0.8718, 0.6035, 0.1438], ["O", 0.9077, 0.3635, 0.054], ["O", 0.0656, 0.3946, 0.4745], ["O", 0.5888, 0.015, 0.4306], ["Ga", 0.4284, 0.6001, 0.0862], ["Be", 0.7358, 0.274, 0.8264], ["O", 0.5234, 0.3227, 0.7369], ["O", 0.7744, 0.6634, 0.6002], ["O", 0.6757, 0.1546, 0.8084], ["O", 0.271, 0.5245, 0.3448], ["Ga", 0.0623, 0.7891, 0.8728], ["O", 0.7173, 0.1091, 0.5794], ["O", 0.6106, 0.5288, 0.8241], ["O", 0.0602, 0.5447, 0.9541], ["Be", 0.9845, 0.8489, 0.1088], ["Ga", 0.061, 0.8089, 0.3418], ["O", 0.9409, 0.0882, 0.7201], ["O", 0.218, 0.7654, 0.3655], ["O", 0.6936, 0.5539, 0.0321], ["O", 0.0498, 0.5478, 0.2693], ["Ga", 0.5487, 0.699, 0.3589], ["O", 0.7563, 0.1657, 0.3397], ["Ga", 0.5205, 0.1695, 0.7704], ["Be", 0.9784, 0.1876, 0.8004], ["Ga", 0.4572, 0.9881, 0.9738], ["O", 0.4447, 0.6639, 0.9399], ["Ga", 0.7154, 0.0636, 0.9269], ["Ga", 0.1763, 0.4069, 0.5976], ["O", 0.7501, 0.7172, 0.8544], ["O", 0.7058, 0.3227, 0.9465], ["Be", 0.362, 0.4936, 0.4436], ["O", 0.9559, 0.4409, 0.6856], ["O", 0.7053, 0.7937, 0.1039], ["O", 0.4872, 0.0289, 0.7019], ["O", 0.9509, 0.7827, 0.9901], ["O", 0.8663, 0.306, 0.5315], ["O", 0.315, 0.4841, 0.5714], ["O", 0.4051, 0.1196, 0.8842], ["O", 0.0343, 0.7593, 0.195], ["Ga", 0.6915, 0.1688, 0.196], ["O", 0.7895, 0.1524, 0.0492], ["Be", 0.7202, 0.0687, 0.4406], ["Be", 0.6454, 0.6265, 0.5889], ["Be", 0.9863, 0.4668, 0.3645], ["Ga", 0.4753, 0.2458, 0.434], ["O", 0.2543, 0.0613, 0.7181], ["Be", 0.1757, 0.6049, 0.9889], ["O", 0.9873, 0.1537, 0.1643], ["O", 0.5769, 0.724, 0.5311], ["O", 0.0736, 0.9686, 0.3334], ["Be", 0.4893, 0.2804, 0.2091], ["Ga", 0.8368, 0.6602, 0.4467], ["O", 0.8515, 0.8946, 0.7074], ["Be", 0.9356, 0.4262, 0.5496], ["O", 0.1525, 0.346, 0.1797], ["O", 0.8973, 0.5184, 0.4548], ["O", 0.8625, 0.0063, 0.455], ["Be", 0.1349, 0.0413, 0.7808], ["O", 0.8824, 0.2701, 0.8472], ["O", 0.0649, 0.9611, 0.0742], ["O", 0.3851, 0.4924, 0.7924], ["Be", 0.2535, 0.2648, 0.131], ["Ga", 0.2533, 0.2113, 0.8662], ["O", 0.6119, 0.299, 0.4998], ["O", 0.3772, 0.3243, 0.1643], ["Be", 0.6157, 0.4381, 0.7228], ["O", 0.5321, 0.6212, 0.203], ["O", 0.0199, 0.1682, 0.4106], ["Ga", 0.5182, 0.9945, 0.2804], ["O", 0.3086, 0.2774, 0.7333], ["O", 0.2365, 0.1342, 0.1679], ["Ga", 0.623, 0.4131, 0.0388], ["Ga", 0.9069, 0.5169, 0.0132], ["Ga", 0.3452, 0.7502, 0.8544], ["Be", 0.9832, 0.0403, 0.4052], ["Ga", 0.709, 0.6454, 0.1662], ["O", 0.4609, 0.4068, 0.4158], ["Ga", 0.4248, 0.7367, 0.5758], ["O", 0.3436, 0.6911, 0.7034], ["Be", 0.5615, 0.4205, 0.504], ["O", 0.5015, 0.1777, 0.2909], ["O", 0.3674, 0.9048, 0.8668], ["O", 0.6001, 0.5032, 0.5967], ["O", 0.609, 0.956, 0.949], ["O", 0.2624, 0.572, 0.0917], ["Ga", 0.0276, 0.5447, 0.7862], ["O", 0.8673, 0.9256, 0.1563], ["Ga", 0.8448, 0.0207, 0.6121]]}, "run_times": ["r²SCAN and HSE06 on the channel's crystal in our DFT code (8 atoms): 28 s on 16 vCPUs (AMD EPYC).", "melt, quench and vibrations of the glass with PET-MAD, 6 runs (135 atoms): 3,420 to 3,479 s each on 4 vCPUs (AMD EPYC).", "r²SCAN relaxation of the glass in our DFT code, 6 runs (135 atoms): 154 to 451 s each on 16 vCPUs (AMD EPYC).", "levels of the glass in our DFT code, once with HSE06 and twice with dielectric-dependent PBE0, 6 runs (135 atoms): 289 to 646 s each on 16 vCPUs (AMD EPYC, Intel Xeon).", "melt and quench of the insulator on the channel with PET-MAD, 10 runs (289 atoms): 1,224 to 2,544 s each on 16 vCPUs (AMD EPYC).", "r²SCAN relaxation of the stack in our DFT code, 10 runs (289 atoms): 226 to 557 s each on 16 vCPUs (AMD EPYC, Intel Xeon)."]}